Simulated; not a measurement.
{"formula": "CrPd5As", "space_group": "P4/mmm", "property": "surface energy and work function", "of": {"face": "(1 0 1)", "termination": "half a plane of Pd, with Pd at 0.75 Å and Pd at 0.97 Å beneath it as cut"}, "method": {"name": "r²SCAN on a slab", "program": "dft", "known_error": "In our r²SCAN tests on four faces of Fe and Ni, work functions were 0.25 to 1.0 eV too low, and Fe's mean surface energy matched measurement; other magnets' are untested."}, "notes": ["The slab was started in the crystal's magnetic order, and no other was tried at the face.", "The surface stress is rough: in our test on one face of a metal, it went from 0.8 to 1.9 N/m with the mesh and the thickness.", "The moments are sizes, for each element's outermost atoms, however deep those lie. Each is within a sphere whose radius is about 0.4 of its atom's shortest bond, so a change in that bond at the face changes the value by that alone.", "The cut leaves half of one plane on each side, and a face that ends in a whole plane can have very different values.", "The cut breaks 28.4 Pd–Pd (2.79 to 3.04 Å), 12.6 Cr–Pd (2.79 to 2.80 Å) and 6.3 Pd–As (2.49 Å) bonds per nm², for the two new faces together.", "The slab is bare and stoichiometric. A learned potential (PET-OMat) chose its cut and starting positions, from which r²SCAN relaxed it. A reconstruction may have been missed, and no other thickness was tried.", "The remaining notes are on the crystal's structure and ground state.", "r²SCAN can give a metal moments that are too large, or that the real one lacks, and can choose the wrong order."], "structure": {"cell": {"a": 3.954, "c": 6.969}, "sites": [["Cr", "1a", 0, 0, 0], ["Pd", "1c", 0.5, 0.5, 0], ["Pd", "4i", 0, 0.5, 0.282], ["As", "1d", 0.5, 0.5, 0.5]], "relaxed_in": "r²SCAN", "starting_structure": "a calculated one from the Open Quantum Materials Database", "slab": {"atoms": 84, "thickness_A": 10.3, "surface_cell": {"a": 7.91, "b": 16.02, "gamma": 90.0}}}, "values": {"surface_energy_J_per_m2": 1.48, "work_function_eV": 4.57, "tensile_surface_stress_averaged_over_directions_N_per_m": 1.1, "outer_atoms_move_out_from_slab_middle_A": {"Pd": -0.21}, "moment_within_spheres_of_topmost_atoms_μB": {"Cr": 3.49}, "their_moment_within_spheres_in_the_crystal_μB": {"Cr": 3.54}}, "ground_state": {"method": "r²SCAN", "program": "dft", "energy_above_hull_meV_per_atom": 0, "magnetic_order": "antiferromagnetic"}, "notes_on_the_results": {"notes": ["Another cut of this face gives 1.49 J/m², as the mean of its two sides."]}, "run_times": {"this_property": ["The learned potential PET-OMat, first guess at the structure, which DFT may not use (14 atoms): 10 s on 4 vCPUs (AMD EPYC).", "The learned potential PET-OMat, screening and relaxations of candidate slabs, 3 runs (at most 96 atoms): from 40 s (1 face) to 2.7 min (12 faces) on 16 vCPUs, summing to 4.2 min.", "r²SCAN relaxation in a fixed cell, 5 runs (spin-polarised, cell with vacuum): from 59 s (28 atoms, 49 k-points, 3 steps) to 9.2 min (84 atoms, 15 k-points, 4 steps) on 16 vCPUs (Intel Xeon), summing to 20 min.", "r²SCAN single point, 9 runs (spin-polarised): from 34 s (14 atoms, 10×10×10 k-mesh) to 9.8 min (84 atoms, 28 k-points, cell with vacuum) on 16 vCPUs, summing to 36 min.", "Together these used 16 vCPU-hours.", "These runs were for 5 cuts of its faces together."]}}